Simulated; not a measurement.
{"formula": "K3GdBr6", "space_group": "C2", "property": "Bader charges", "method": {"name": "r²SCAN+rVV10, with Bader's analysis of the density", "program": "our DFT code", "known_error": "In our tests on over 100 crystals, our DFT code's and VASP's mean charges of an element differed by 0.01 e in the median, and by about 0.3 e at most, in perchlorates, where our DFT code's match a calculation with all the electrons."}, "notes": ["A Bader charge is not an oxidation state: in a salt it's usually smaller, and in an alloy it also counts how the atoms share the space.", "Our own script averages the atoms' charges, and gives any maximum of the density on a bond between two like atoms of a non-metal or metalloid to those atoms.", "The remaining notes are on the crystal's structure and ground state.", "The gap of a halide in r²SCAN+rVV10 is typically 25 to 35% too narrow, by our tests.", "r²SCAN+rVV10 can choose the wrong magnetic order, or give one to a crystal that really has none."], "caution": "The crystal's structure or ground state is in some doubt; see the notes after the results.", "structure": {"cell": {"a": 8.008, "b": 13.444, "c": 7.681, "beta": 110.86}, "sites": [["K", "2a", 0, 0, 0], ["K", "2a", 0, 0.324, 0], ["K", "2b", 0, 0.8437, 0.5], ["Gd", "2a", 0, 0.6581, 0], ["Br", "4c", 0.2075, 0.6615, 0.7689], ["Br", "4c", 0.2223, 0.8084, 0.2252], ["Br", "4c", 0.2287, 0.5103, 0.2281]], "relaxed_in": "r²SCAN+rVV10", "starting_structure": "a calculated one, made by putting other elements into a structure from the Materials Project or the Crystallography Open Database and relaxing it with the learned potential PET-OMat"}, "values": {"mean_charges_e": {"K": 0.84, "Gd": 2.02, "Br": -0.76}, "mean_basin_volumes_Å3": {"K": 21.9, "Gd": 17.1, "Br": 44.5}}, "ground_state": {"method": "r²SCAN+rVV10", "program": "our DFT code", "energy_above_hull_meV_per_atom": 60, "magnetic_order": "ferromagnetic", "kind_of_order_is_decided_in_this_method": false}, "notes_on_the_results": {"notes": ["The basins leave out 9% of the cell, where the density is under 0.001 electrons per bohr³.", "The remaining notes are on the crystal's structure and ground state.", "The magnetic order is undecided, since the lowest states are too close to rank with confidence. The spins lie 7.7 Å or more apart and hardly couple, so they would be paramagnetic at all but the lowest temperatures."]}, "run_times": {"this_property": ["Our DFT code, r²SCAN+rVV10 single point with Bader charges (10 atoms, 180 k-points, spin-polarised): 77 s on 16 vCPUs (Intel Xeon)."]}}